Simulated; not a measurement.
{"formula": "CrOCl", "space_group": "Pmmn", "property": "relaxed structure and ground state", "method": {"name": "LDA", "program": "dft", "in_general": "The crystal is relaxed with density functional theory in a plane-wave PAW code, using LDA, the local density approximation, with spin. DFT starts from a learned potential's guess (PET-MAD or PET-OMat) where that lies near the starting structure, and from the starting structure too where the guess goes far. A few collinear magnetic orders are tried wherever a moment survives, and the relaxation keeps the starting symmetry unless such an order lowers it. All this is at 0 K, for perfectly ordered crystals, without zero-point energy, spin–orbit coupling, a Hubbard U or long-range dispersion forces.", "caveats": ["Its PAW files were made for PBE, and in tests two programs' LDA formation energies typically differed by 0.01 eV per atom, and by 0.02 in oxides."]}, "caution": "Some of these results are doubtful; see the notes after them.", "values": {"volume_Å3_per_atom": 14.63, "density_g_per_cm3": 3.91, "formation_energy_eV_per_atom": -1.723, "band_gap_eV": 1.02, "least_direct_gap_eV": 1.13, "magnetic_order": "antiferromagnetic", "net_spin_moment_μB_per_formula_unit": 0.0, "largest_atomic_spin_moment_μB": 2.23}, "structure": {"origin_choice": 2, "cell": {"a": 3.083, "b": 3.795, "c": 7.504}, "sites": [["Cr", "2a", 0.25, 0.25, 0.11], ["O", "2b", 0.25, 0.75, 0.0586], ["Cl", "2b", 0.25, 0.75, 0.6677]], "relaxed_in": "LDA", "starting_structure": "a calculated one from the Materials Project", "before_relaxation": {"space_group": "Pmmn", "origin_choice": 2, "cell": {"a": 3.19, "b": 3.867, "c": 7.952}, "sites": [["Cr", "2a", 0.25, 0.25, 0.106], ["O", "2b", 0.25, 0.75, 0.0522], ["Cl", "2b", 0.25, 0.75, 0.6814]]}}, "notes_on_the_results": {"notes": ["Relaxed CrOCl: space group Pmmn, 6 atoms in the primitive cell, 14.63 Å³ per atom, 3.91 g/cm³", "Neighbours: Cr has 4 O (2 at 1.94 and 2 at 1.99 Å) and 2 Cl at 2.27 Å [CrO₄Cl₂ octahedron, angles 83 to 101°]. O has 4 Cr (2 at 1.94 and 2 at 1.99 Å). Cl has 2 Cr at 2.27 Å (85° apart). The shortest Cr–Cr distance is 2.95 Å.", "The strongest bonds, judged by their lengths, form layers, and the shortest contact between those is Cl–Cl at 3.51 Å.", "Formation energy: −1.723 eV per atom, from bcc Cr (space group Im-3m), O₂ molecules and Cl₂ molecules.", "Magnetism: antiferromagnetic, with no net moment. Spins are opposed in half of the Cr–Cr pairs at 2.95 Å and in all at 3.08 Å. The spins form alternating (102) layers, 2.4 Å apart. The pairs that O bridges at over 140° are Cr–O–Cr at 3.80 Å (157°), all parallel. The moments within atomic spheres, whose radii are about 0.4 of each atom's shortest bond and so grow with it, are Cr ±2.23 μB.", "This is the lowest state found from nine collinear starts. On the structure relaxed from parallel spins, rougher runs with fewer k-points give the states these energies in meV per Cr, by the share of Cr–Cr pairs that are opposed: this order (half at 2.97 Å, none at 3.79 Å and half at 6.34 Å), −13.3; 1/4 at 2.97 Å, none at 3.79 Å and 1/4 at 6.34 Å, −9.3; none at 2.97 Å, none at 3.79 Å and all at 6.34 Å, −0.4; parallel, 0; half at 2.97 Å, all at 3.79 Å and half at 6.34 Å, +23. With each relaxed and with the full k-points, this state lies 23 meV per Cr below parallel spins. The list leaves out further states, from +3.5 up.", "By our own fit to the orders' energies, the couplings compete. So a non-collinear order, which this search leaves out, is likely to be lower on the undistorted crystal, although this order's distortion can make up for that.", "This order strains the crystal by up to 0.4% and shifts atoms by up to 0.03 Å, which is averaged out in the structure above.", "Band gap (LDA): 1.02 eV, indirect. The least direct gap is 1.13 eV. That is in the zone of the magnetic cell, which is twice as large as the crystal's primitive cell and folds its bands."]}, "run_times": {"this_calculation": ["LDA single point, 14 runs: from 3 s (6 atoms, 80 k-points, spin-polarised) to 9 s (6 atoms, 480 k-points, spin-polarised) on 4 vCPUs (AMD EPYC), summing to 66 s.", "LDA relaxation, 3 runs (6 atoms, spin-polarised): from 6 s (210 k-points, 2 steps) to 12 s (210 k-points, 7 steps) on 4 vCPUs (AMD EPYC), summing to 27 s.", "LDA relaxation, 5 runs (spin-polarised): from 4 s (6 atoms, 448 k-points, 2 steps) to 13 s (12 atoms, 108 k-points, 8 steps) on 16 vCPUs (AMD EPYC), summing to 37 s.", "LDA single point with band energies, 2 runs (12 atoms, 224 k-points, spin-polarised): 8 s (bands at 117 k-points) and 9 s (bands at 50 k-points) on 16 vCPUs (AMD EPYC).", "Together these used 21 vCPU-minutes."]}}